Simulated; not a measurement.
{"formula": "MgH2", "space_group": "P4_2/mnm", "property": "the cohesive energy, and the share of it that comes from correlation", "method": {"name": "AFQMC on cohesion, starting from the crystal as relaxed in r²SCAN", "program": "Our DFT code; VASP 6.6.1", "as_run": ["Our DFT code calculated the energy by auxiliary-field quantum Monte Carlo (AFQMC) for the structure that r²SCAN relaxed, in a supercell of 24 atoms at one k-point, with a basis made from PBEsol's orbitals. VASP carried it to the infinite crystal by the random-phase approximation (RPA) on Hartree–Fock orbitals."], "by_quantity": ["cohesive energy: AFQMC"], "in_general": "Auxiliary-field quantum Monte Carlo (AFQMC), without a constraint, in a supercell of up to 168 electrons, carried to the infinite crystal by Hartree–Fock and the random-phase approximation (RPA). It leaves out vibrations and spin–orbit coupling. Our DFT code does the random walk, with harder atomic datasets than a ground state's, at their own cutoff. VASP gives Hartree–Fock and the RPA. Our own scripts choose the supercells, extrapolate in the basis and the k-mesh, and add the parts.", "caveats": ["The error is judged from tests against measurements, the walk's noise and the supercell's shape."]}, "notes": ["Our DFT code calculated the energy by auxiliary-field quantum Monte Carlo (AFQMC) for the structure that r²SCAN relaxed, in a supercell of 24 atoms at one k-point, with a basis made from PBEsol's orbitals. VASP carried it to the infinite crystal by the random-phase approximation (RPA) on Hartree–Fock orbitals.", "The error is judged from tests against measurements, the walk's noise and the supercell's shape. Much of it cancels between two forms of one formula, whose corrections have differed by about 0.02 eV per atom in our runs. The walk had 104 orbitals, and was carried to a complete basis by walking with more for each electron in a cell of 12 atoms."], "caution": "Some of these results are doubtful; see the notes after them.", "values": {"cohesive_energy_by_AFQMC_in_eV_per_atom": 2.38, "correction_by_AFQMC_to_the_cohesive_energy_in_eV_per_atom": -0.01, "share_of_the_cohesive_energy_that_comes_from_correlation_in_%": 25}, "structure": {"cell": {"a": 4.484, "c": 2.997}, "sites": [["Mg", "2a", 0, 0, 0], ["H", "4f", 0.3047, 0.3047, 0]], "relaxed_in": "r²SCAN", "starting_structure": "a measured one from the Crystallography Open Database"}, "notes_on_the_results": {"notes": ["Cohesive energy by AFQMC: 2.38 ± 0.06 eV per atom, from free atoms that are calculated in the same way, without zero-point motion.", "r²SCAN itself gives 2.39 eV per atom, so the correction by AFQMC is −0.01 ± 0.06.", "That correction is no more than its error, so it doesn't settle whether the two methods disagree.", "On the same structure, Hartree–Fock gives 1.79 eV per atom, and with the RPA's correlation on its orbitals it gives 2.25. The walk adds 0.13 to that, since the RPA overstates the free atoms' correlation more than the crystal's. So correlation gives 25 ± 2% of the cohesive energy."], "on_the_method": {"uncertainty_of_the_calculation": {"cohesive energy": "0.06 eV per atom"}}}, "run_times": {"this_calculation": ["Our DFT code, PBEsol ground state (6 atoms, 45 k-points): 2 s on 4 vCPUs (Intel Xeon).", "Our DFT code, free-projection AFQMC energy with its PBEsol orbitals, 4 runs (1 k-point): from 22 s (12 atoms, 16 correlated electrons, 52 orbitals, statistical error of 0.2 meV per atom) to 5.1 min (12 atoms, 16 correlated electrons, 184 orbitals, statistical error of 0.3 meV per atom) on 16 vCPUs, summing to 11 min."]}}